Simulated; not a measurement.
{"title": "Ag dissolved in Ni₂Si", "series": ["Ag in silicides, between the sites", "Ag in silicides, on a metal's site", "Ag in silicides, on a non-metal's site", "Guests in Ni₂Si, between the sites", "Guests in Ni₂Si, on the Ni site", "Guests in Ni₂Si, on the Si site"], "method": "Plane-wave PAW DFT in our DFT code, in a neutral periodic cell of the ideal crystal, of fixed size, at 0 K, with no zero-point energy or spin–orbit coupling. The learned potential PET-OMat-S 1.0 proposed starting structures, and gives none of the values. r²SCAN relaxed them with quicker settings: a 2×2×2 k-mesh, a smearing of 0.2 eV, coarser grids, larger cores for a host's late metals, and plane waves that fade out around 390 eV. r²SCAN's energies are single points at those structures, on a 7×7×6 mesh (interpolated from a coarser one) with that cutoff at 510 eV and a search for lower electronic and magnetic states, and are extrapolated from a smearing of 0.1 eV to none. PBEsol, RPBE and optB86b-vdW gave single points on the coarse mesh, with spin only where r²SCAN has moments and with those structures stretched to each one's own lattice, and take r²SCAN's correction for the mesh.", "definitions": "A solution energy is that of putting one guest atom in the crystal, and is positive where that costs energy. The guest comes from face-centred cubic Ag. A removed host atom goes to a reservoir at either of two limits. Each is where the host meets that pure element (face-centred cubic Ni; diamond-cubic Si) or, if that comes first, where the other element's vacancies cost nothing. Each method has its own limits, which are named as in r²SCAN. These are outer bounds, which ignore antisites, the host's other compounds and any that the guest would form. A relaxation volume is by how much the defect would swell the crystal at a fixed shape (which the bulk modulus also assumes), from the cell's pressure. The strain energy is roughly what that swelling would take off the solution energy, and hasn't been taken off. A route's highest saddle includes the making of any vacancy, and so is its activation energy in equilibrium, along its easiest direction. Routes and sites that aren't listed aren't compared, and may be lower.", "known_errors": "These solution energies haven't been checked against measurements. Interstitials' barriers in compounds haven't been checked against measurements. In compounds, activation energies were on average 51% off the measured ones, and 9 of 10 were too high. That misses our mark for the values. In tests, a final mesh 1.6 times as dense moved 9 solution energies by 0.03 eV on average (0.9% of their size, and 0.06 eV at most). Cells of twice the size moved 15 solution energies by 0.05 eV on average (1.4% of their size, and 0.19 eV at most). VASP in our DFT code's place moved 9 solution energies by 0.01 eV on average (0.3% of their size, and 0.03 eV at most).", "doubts": ["Some of these results are doubtful; see the notes after them."], "host": {"name": "Ni₂Si", "structure": "Co₂Si type", "space_group": "Pnma (62)", "r²SCAN lattice constants, Å": [4.93, 3.698, 7.01], "r²SCAN bulk modulus, GPa": 219, "supercell": "96 sites, at least 10.19 Å from their images", "formation energy, eV per atom": {"r²SCAN": -0.53, "PBEsol": -0.62, "RPBE": -0.51, "optB86b-vdW": -0.54}, "r²SCAN mean Bader charges, e": {"Ni": -0.28, "Si": 0.56}, "r²SCAN chemical potentials, in eV from the pure elements'": {"Ni-rich": {"Ni": 0.0, "Si": -1.58}, "Si-rich": {"Ni": -0.79, "Si": 0.0}}}, "sites": {"on the Ni site": {"solution energy, eV": {"against pure Ni": {"r²SCAN": 2.07, "PBEsol": 1.95, "RPBE": 1.89, "optB86b-vdW": 1.89}, "Ni-rich": {"r²SCAN": 2.07, "PBEsol": 1.95, "RPBE": 1.89, "optB86b-vdW": 1.89}, "Si-rich": {"r²SCAN": 1.28, "PBEsol": 1.01, "RPBE": 1.12, "optB86b-vdW": 1.09}}, "agreement": "r²SCAN, PBEsol, RPBE and optB86b-vdW put its value against pure Ni from 1.89 to 2.07 eV, a spread of 9% of r²SCAN's value.", "in r²SCAN": {"guest's nearest atoms' distances, Å": {"Si": [2.48, 2.48, 2.55, 2.66, 2.66], "Ni": [2.59, 2.59, 2.61, 2.61, 2.62, 2.67, 2.7, 2.7]}, "guest's Bader charge, e": -0.16, "guest's Bader volume, Å³": 13.8, "guest's moment, μB": 0.0, "relaxation volume, Å³": 8.2, "those distances in the perfect crystal, Å": {"Si": [2.32, 2.32, 2.39, 2.55, 2.55], "Ni": [2.54, 2.54, 2.54, 2.54, 2.56, 2.61, 2.69, 2.69]}, "guest's distance from the site, Å": 0.03, "largest move of a host atom, Å": 0.21, "strain energy of the fixed cell, eV": 0.05, "atoms around the guest (x y z from it, Å)": "Si -1.42 1.93 -0.63; Si -1.42 -1.93 -0.63; Si 0.99 0.00 -2.35; Ni 1.50 1.86 -1.00; Ni 1.50 -1.86 -1.00; Ni 2.52 0.00 0.67; Ni -2.52 0.00 0.68; Ni 0.69 0.00 2.53; Si 1.30 1.90 1.33; Si 1.30 -1.90 1.33; Ni -1.96 0.00 -1.82; Ni -1.03 1.87 1.66; Ni -1.03 -1.87 1.66; Si -1.60 0.00 2.89; Ni -0.43 1.80 -2.78; Ni -0.43 -1.80 -2.78", "each Wyckoff site's energy over the lowest, with the quicker settings, eV": [["4c", 0.0], ["4c", 0.31]]}}, "on the Si site": {"solution energy, eV": {"against pure Si": {"r²SCAN": 2.56, "PBEsol": 2.59, "RPBE": 2.29, "optB86b-vdW": 2.29}, "Ni-rich": {"r²SCAN": 0.98, "PBEsol": 0.72, "RPBE": 0.74, "optB86b-vdW": 0.68}, "Si-rich": {"r²SCAN": 2.56, "PBEsol": 2.59, "RPBE": 2.29, "optB86b-vdW": 2.29}}, "agreement": "r²SCAN, PBEsol, RPBE and optB86b-vdW put its value against pure Si from 2.29 to 2.59 eV, a spread of 12% of r²SCAN's value.", "in r²SCAN": {"guest's nearest atoms' distances, Å": {"Ni": [2.46, 2.46, 2.46, 2.49, 2.49, 2.5, 2.51, 2.66, 2.66, 2.66], "Si": [3.0, 3.09, 3.11, 3.11]}, "guest's Bader charge, e": -0.15, "guest's Bader volume, Å³": 14.0, "guest's moment, μB": 0.0, "relaxation volume, Å³": 7.0, "those distances in the perfect crystal, Å": {"Ni": [2.29, 2.29, 2.29, 2.3, 2.32, 2.32, 2.39, 2.55, 2.55, 2.68]}, "guest's distance from the site, Å": 0.06, "largest move of a host atom, Å": 0.19, "strain energy of the fixed cell, eV": 0.03, "atoms around the guest (x y z from it, Å)": "Ni 0.70 1.98 1.28; Ni 0.70 -1.98 1.28; Ni -0.10 0.00 -2.46; Ni -1.28 -2.01 -0.72; Ni -1.28 2.01 -0.72; Ni -0.80 0.00 2.37; Ni 2.49 0.00 0.34; Ni -2.63 0.00 0.35; Ni 1.27 1.93 -1.32; Ni 1.27 -1.93 -1.32; Si -2.31 0.00 -1.90; Si 2.40 0.00 -1.95; Si -1.97 -1.84 1.54; Si -1.97 1.84 1.54; Ni 1.69 0.00 2.79"}}, "added, as an interstitial": {"solution energy, eV": {"r²SCAN": 4.8, "PBEsol": 4.77, "RPBE": 4.27, "optB86b-vdW": 4.44}, "agreement": "r²SCAN, PBEsol, RPBE and optB86b-vdW put it from 4.27 to 4.80 eV, a spread of 11% of r²SCAN's value.", "in r²SCAN": {"form": "The guest is on a site of Ni, 0.17 Å from its centre. Empty or shared site: Ni (3.3 Å from the guest). An atom of Ni (2.7 Å from the guest) lies off the sites, 2.07 Å from an atom of Si. An atom of Ni (3.9 Å from the guest) lies off the sites, 2.05 Å from an atom of Si.", "guest's nearest atoms' distances, Å": {"Si": [2.49, 2.53, 2.65, 2.66, 2.68], "Ni": [2.64, 2.65, 2.65, 2.66, 2.68, 2.68, 2.73, 2.74, 2.75, 3.17]}, "guest's Bader charge, e": -0.07, "guest's Bader volume, Å³": 13.9, "guest's moment, μB": 0.0, "relaxation volume, Å³": 25.4, "atoms around the guest (x y z from it, Å)": "Si 1.50 1.93 -0.45; Si 1.47 -1.96 -0.64; Ni -1.61 1.91 -0.89; Ni -1.61 -1.87 -0.95; Si -1.35 0.18 -2.27; Ni -2.54 -0.02 0.78; Si -1.31 1.85 1.40; Ni -0.69 -0.05 2.57; Si -1.29 -1.91 1.36; Ni 0.45 -0.80 -2.52; Ni 2.53 -0.03 0.90; Ni 1.01 -1.88 1.71; Ni 1.00 1.81 1.79; Ni 2.26 0.12 -1.56; Ni 0.43 1.77 -2.59; Si 1.53 -0.03 3.05", "strain energy of the fixed cell, eV": 0.43}}}, "compared": {"Ni-rich": {"lowest of these sites": {"r²SCAN": "Si site", "PBEsol": "Si site", "RPBE": "Si site", "optB86b-vdW": "Si site"}, "each route's highest saddle over the guest on its lowest site, eV": {"as an interstitial": {"r²SCAN": 5.32, "PBEsol": 5.44, "RPBE": 4.83, "optB86b-vdW": 5.05}, "by Ni vacancies": {"r²SCAN": 3.3, "PBEsol": 3.57, "RPBE": 3.17, "optB86b-vdW": 3.38}}, "lowest of these routes": {"r²SCAN": "by Ni vacancies", "PBEsol": "by Ni vacancies", "RPBE": "by Ni vacancies", "optB86b-vdW": "by Ni vacancies"}}, "Si-rich": {"lowest of these sites": {"r²SCAN": "Ni site", "PBEsol": "Ni site", "RPBE": "Ni site", "optB86b-vdW": "Ni site"}, "each route's highest saddle over the guest on its lowest site, eV": {"as an interstitial": {"r²SCAN": 5.02, "PBEsol": 5.15, "RPBE": 4.45, "optB86b-vdW": 4.65}, "by Ni vacancies": {"r²SCAN": 1.42, "PBEsol": 1.4, "RPBE": 1.26, "optB86b-vdW": 1.36}}, "lowest of these routes": {"r²SCAN": "by Ni vacancies", "PBEsol": "by Ni vacancies", "RPBE": "by Ni vacancies", "optB86b-vdW": "by Ni vacancies"}}}, "notes_on_the_results": {"doubts": ["With the lowest interstitial the whole cell distorts (its far half by 0.10 Å), so that energy may depend much on the cell's size.", "The route as an interstitial has doubts, which its own record lists."]}, "run_times": ["r²SCAN relaxation of the perfect supercell, in our DFT code (96 atoms): 31 s on 16 vCPUs (AMD EPYC).", "r²SCAN single points at the full cutoff, on the fine mesh with a search for lower electronic states, and on the coarse mesh, in our DFT code, 11 runs (96 to 97 atoms): 29 to 35 s each on one H100.", "single points in PBEsol, RPBE, optB86b-vdW, in our DFT code, 4 runs (96 to 97 atoms): 12 to 41 s each on one H100.", "relaxations of a reference crystal or molecule in each functional, in our DFT code, 8 runs (1 to 12 atoms): 6 to 52 s each on 8 vCPUs (AMD EPYC).", "a search for single sites' forms with the learned potential PET-OMat-S 1.0, which only proposes structures, 2 runs (96 atoms): 55 to 68 s each on 4 vCPUs (Intel Xeon).", "r²SCAN relaxations of one site, in our DFT code, 2 runs (96 atoms): 48 to 87 s each on 8 vCPUs (AMD EPYC 9755).", "a search for forms and paths with the learned potential PET-OMat-S 1.0, which only proposes structures (97 atoms): 2,053 s on 8 vCPUs (AMD EPYC).", "a stretch of the search for the lowest path, which is many r²SCAN relaxations and elastic bands, in our DFT code (97 atoms): 393 s on one H100."]}